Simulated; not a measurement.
{"reaction": "Si(NMe2)3(OEt) → SiH(NMe2)3 + MeCHO", "what": "β-Hydride elimination from OEt in tris(dimethylamino)(ethoxy)silane, in the gas", "ligands": {"NMe2": "dimethylamido", "OEt": "ethoxo"}, "about": "Each species is calculated as one uncharged molecule in vacuum, in its lowest form found, whatever its form in a real solid, liquid or vapour. Molecules are chosen to fill series, and some have never been made.", "series": ["β-Hydride elimination from OEt in M(NMe2)3(OEt), in the gas", "β-Hydride elimination from X in Si(NMe2)3X, in the gas", "β-Hydride elimination from OEt in Si(OEt)Z3, in the gas"], "method": {"program": "The DFT code, in Gaussian basis sets, with all electrons and scalar relativity (X2C).", "structures": "Shapes, conformers and spins were searched with the learned potential OrbMol-v2. The lowest few of each spin were then relaxed in PBE0-D3(BJ), which also gave the harmonic vibrations. That used x2c-TZVPPall on C and H, and the energies' basis on other atoms.", "energies": "Single points on those structures, each with a search for lower electronic states, in x2c-TZVPPall (quadruple zeta from K on) with added diffuse functions, and with no counterpoise correction. Open shells are unrestricted, and so is a singlet where that lowers it. Each species has the spin that is lowest in ωB97M-V, which is the main method. ωB97M(2) is a double hybrid.", "CCSD(T)": "On restricted Hartree–Fock orbitals, in x2c-TZVPPall, plus MP2's change on going to x2c-QZVPPall with added diffuse functions. Hf to Hg instead have cc-pwCVTZ-PP and cc-pwCVQZ-PP, with core potentials. The valence is correlated, with any shells just under it, and the rest is frozen. It isn't extrapolated to a complete basis.", "thermal_terms": "An ideal gas at 1 bar, of rigid rotors with PBE0-D3(BJ)'s unscaled harmonic vibrations. The entropy of modes under about 100 cm⁻¹ is damped by Grimme's formula. Only one conformer counts, so entropies and free energies of floppy molecules are rough. All the methods share these terms, and the spin–orbit shift.", "charges_and_bond_orders": "Intrinsic charges and spin populations come from the DFT code's own form of intrinsic atomic orbitals, and bond orders are Wiberg–Mayer indices in similar orbitals.", "spin_orbit_coupling": "Only degenerate radicals' first-order lowering is counted, from their PBE0 orbitals, or for a free atom from the DFT code's built-in PBE atom."}, "check_against_measurements": "This kind of step is unchecked, as the check had no such case. On 16 measured enthalpies of reductive elimination (of H2, CH4, SiH4 or a halogen, mostly from groups 13 and 14), ωB97M-V is off by a mean of 11 kJ/mol (3.7%), and passes the marks that were set beforehand.", "check_of_the_search": "Of 139 random reactions that were searched again, with 2.5 times the effort and other random starts, 0 of 263 species and 2 of 32 saddles came out over 4 kJ/mol lower. The largest fall in a barrier was 41 kJ/mol (13%). The reaction enthalpies moved by a mean of 0.1 kJ/mol (0.04%). That leaves out 1 whose repeat hadn't ended.", "products_less_reactants": {"enthalpy_at_298_K_kJ_per_mol": {"ωB97M-V": 184.8, "PBE0-D3(BJ)": 183.5, "r²SCAN-D4": 183.3, "ωB97M(2)": 180.7, "CCSD(T)": 184.7}, "agreement": "The 5 values agree on its sign. They span 4 kJ/mol, or 2% of ωB97M-V's.", "its_parts_kJ_per_mol": {"ωB97M-V electronic energy": 202.7, "spin–orbit shift": 0.0, "PBE0-D3(BJ) zero-point energy": -19.9, "heating to 298 K": 2.0}, "PBE0-D3(BJ)_entropy_at_298_K_J_per_mol_K": 183, "ωB97M-V_Gibbs_energy_at_1_bar_kJ_per_mol": {"298 K": 130, "500 K": 92, "700 K": 54}, "D3(BJ)_dispersion's_part_of_PBE0's_value_kJ_per_mol": 18.8}, "barrier": {"path": "One step, in the reactant's spin, in which a hydrogen moves from the ligand's β carbon to the centre, through a four-membered ring. No other mechanism was searched, and one may be faster.", "search": "It's the lowest found in 40 tries with the learned potential OrbMol-v2, refined in PBE0-D3(BJ). Only the potential's own saddle, which lies close by, was followed downhill to both sides.", "check_against_measurements": "This reaction counts as unchecked, as the check had too few cases like it. A check on 9 measured activation energies (of β-hydride elimination from alkyls of B, Al and Ga, and of the decay of SiH4, Si2H6 and GeH4) missed its marks, as only 5 gave a saddle in PBE0. With ωB97M-V added for such saddles, 9 of the same cases give one, and ωB97M-V is off by a mean of 10 kJ/mol (6.3%), and most on Si2H6, whose saddle lies under its products. Its changes between like molecules are 83% off, and too few are clear for a verdict.", "from_the_separate_reactants_to_the_saddle_without_tunnelling": {"enthalpy_at_298_K_kJ_per_mol": {"ωB97M-V": 298.4, "PBE0-D3(BJ)": 285.7, "r²SCAN-D4": 278.7, "ωB97M(2)": 298.1, "CCSD(T)": 302.5}, "agreement": "The 5 values agree on its sign. They span 24 kJ/mol, or 8% of ωB97M-V's.", "its_parts_kJ_per_mol": {"ωB97M-V electronic energy": 312.4, "spin–orbit shift": 0.0, "PBE0-D3(BJ) zero-point energy": -12.5, "heating to 298 K": -1.6}, "PBE0-D3(BJ)_entropy_at_298_K_J_per_mol_K": -12, "ωB97M-V_Gibbs_energy_at_1_bar_kJ_per_mol": {"298 K": 302, "500 K": 304, "700 K": 305}, "D3(BJ)_dispersion's_part_of_PBE0's_value_kJ_per_mol": -1.2}, "saddle_in_PBE0-D3(BJ)": {"imaginary_wavenumber_cm⁻¹": 410, "breaking": [{"bond": "C–H", "length_Å": 1.399, "order": 0.43}, {"bond": "Si–O", "length_Å": 2.267, "order": 0.17}], "forming": [{"bond": "Si–H", "length_Å": 1.625, "order": 0.36}], "moving_hydrogen's_intrinsic_charge_e": -0.09, "centre's_intrinsic_charge_e": 1.44, "atoms_Å": "Si 0.000 0.000 0.000; C 0.587 -1.409 -2.282; N 1.046 -0.537 -1.226; C 2.205 0.237 -1.599; H 1.399 -2.080 -2.583; H 0.249 -0.847 -3.159; H -0.244 -2.021 -1.936; H 2.013 0.858 -2.485; H 3.046 -0.425 -1.837; H 2.507 0.888 -0.779; C 2.125 -0.586 1.705; N 1.063 0.314 1.331; C 0.796 1.308 2.335; H 3.061 -0.039 1.880; H 1.894 -1.135 2.631; H 2.299 -1.314 0.914; H 0.016 1.996 2.003; H 0.462 0.865 3.286; H 1.693 1.901 2.552; C -1.302 -1.485 1.896; N -1.270 -1.005 0.531; C -2.369 -1.553 -0.234; H -0.480 -1.077 2.478; H -2.243 -1.204 2.384; H -1.231 -2.580 1.928; H -3.324 -1.316 0.251; H -2.382 -1.135 -1.235; H -2.295 -2.647 -0.287; C -0.864 3.014 -1.587; C -1.337 1.706 -1.000; O -1.328 0.651 -1.719; H -1.625 3.342 -2.301; H -0.743 3.787 -0.826; H 0.070 2.872 -2.129; H -0.365 1.583 -0.001; H -2.159 1.838 -0.268"}}, "rates": {"method": "Transition-state theory for this one path, with no tunnelling or recrossing. It's capped where the step or its reverse would outrun the collisions of hard spheres 5 Å across. It's the forward rate alone, in the high-pressure limit, so a small molecule at a reactor's pressure can be far slower, and a surface far faster. The rates aren't checked against measurements, and an error of 10 kJ/mol changes one 8-fold at 300 °C. The methods share their entropies, whose error can be tenfold too, and isn't in the spread.", "200 °C": {"log10_of_the_rate_per_s": {"ωB97M-V": -20.5, "PBE0-D3(BJ)": -19.1, "r²SCAN-D4": -18.3, "ωB97M(2)": -20.5, "CCSD(T)": -21.0}, "spread_across_methods_in_powers_of_ten": 2.6, "in_ωB97M-V": {"set_by": "the saddle", "ΔH_kJ_per_mol": 298, "log10_of_the_prefactor_of_exp(−ΔH/RT)_per_s": 12.4}}, "300 °C": {"log10_of_the_rate_per_s": {"ωB97M-V": -14.6, "PBE0-D3(BJ)": -13.5, "r²SCAN-D4": -12.9, "ωB97M(2)": -14.6, "CCSD(T)": -15.0}, "spread_across_methods_in_powers_of_ten": 2.2, "in_ωB97M-V": {"set_by": "the saddle", "ΔH_kJ_per_mol": 298, "log10_of_the_prefactor_of_exp(−ΔH/RT)_per_s": 12.5}}, "400 °C": {"log10_of_the_rate_per_s": {"ωB97M-V": -10.5, "PBE0-D3(BJ)": -9.5, "r²SCAN-D4": -9.0, "ωB97M(2)": -10.5, "CCSD(T)": -10.8}, "spread_across_methods_in_powers_of_ten": 1.8, "in_ωB97M-V": {"set_by": "the saddle", "ΔH_kJ_per_mol": 297, "log10_of_the_prefactor_of_exp(−ΔH/RT)_per_s": 12.6}}}, "species": [{"species": "Si(NMe2)3(OEt)", "name": "tris(dimethylamino)(ethoxy)silane", "formula": "C8H23N3OSi", "spin": "singlet", "starts_relaxed": {"by the learned potential": 40, "by DFT, until clearly higher": 2}, "in_PBE0-D3(BJ)": {"bonds_to_the_centre": [{"ligand": "NMe2", "count": 2, "distances_Å": {"Si–N": 1.708}, "bond_order": 0.82, "relaxed_force_constant_N_per_m": 437, "ligand's_intrinsic_charge_e": -0.36}, {"ligand": "NMe2", "count": 1, "distances_Å": {"Si–N": 1.718}, "bond_order": 0.82, "relaxed_force_constant_N_per_m": 420, "ligand's_intrinsic_charge_e": -0.37}, {"ligand": "OEt", "count": 1, "distances_Å": {"Si–O": 1.647}, "bond_order": 0.74, "relaxed_force_constant_N_per_m": 439, "ligand's_intrinsic_charge_e": -0.46}], "angles_degrees": {"N–Si–N": [105, 111, 115], "N–Si–O": [103, 108, 115]}, "centre's_charge_e": {"intrinsic": 1.56, "Bader": 3.18}, "dipole_moment_D": 0.94, "highest_filled_level_eV": -5.91, "orbital_gap_eV": 5.67, "zero_point_energy_kJ_per_mol": 842.1, "entropy_at_298_K_J_per_mol_K": 572, "strongest_harmonic_infrared_bands_[cm⁻¹,km/mol]": [[1028, 395], [1337, 185], [2968, 197], [2976, 328], [3015, 351]], "atoms_Å": "Si 0.000 0.000 0.000; C 1.314 -2.235 -0.857; N 0.938 -0.873 -1.130; C 1.641 -0.289 -2.242; H 2.373 -2.329 -0.574; H 1.153 -2.872 -1.736; H 0.717 -2.643 -0.040; H 1.471 -0.869 -3.158; H 2.729 -0.258 -2.075; H 1.292 0.727 -2.416; C 2.367 0.548 1.318; N 0.935 0.413 1.380; C 0.372 0.956 2.590; H 2.687 1.601 1.342; H 2.846 0.045 2.167; H 2.751 0.102 0.401; H -0.710 0.824 2.602; H 0.783 0.454 3.477; H 0.584 2.029 2.700; C -1.325 -1.754 1.717; N -1.366 -0.837 0.607; C -2.560 -0.970 -0.190; H -0.387 -1.655 2.262; H -2.149 -1.565 2.418; H -1.417 -2.799 1.386; H -3.457 -0.772 0.412; H -2.546 -0.263 -1.018; H -2.663 -1.982 -0.608; C -0.028 3.518 -0.141; C -1.078 2.442 -0.302; O -0.538 1.278 -0.889; H 0.415 3.763 -1.108; H -0.468 4.426 0.277; H 0.769 3.183 0.524; H -1.537 2.211 0.668; H -1.881 2.794 -0.956"}}, {"species": "SiH(NMe2)3", "name": "tris(dimethylamino)silane (3DMAS)", "formula": "C6H19N3Si", "spin": "singlet", "starts_relaxed": {"by the learned potential": 32, "by DFT, until clearly higher": 3}, "in_PBE0-D3(BJ)": {"bonds_to_the_centre": [{"ligand": "H", "count": 1, "distances_Å": {"Si–H": 1.49}, "bond_order": 0.85, "relaxed_force_constant_N_per_m": 272, "ligand's_intrinsic_charge_e": -0.19}, {"ligand": "NMe2", "count": 3, "distances_Å": {"Si–N": 1.72}, "bond_order": 0.83, "relaxed_force_constant_N_per_m": 409, "ligand's_intrinsic_charge_e": -0.37}], "angles_degrees": {"H–Si–N": [104, 118], "N–Si–N": [106, 120]}, "centre's_charge_e": {"intrinsic": 1.27, "Bader": 3.05}, "dipole_moment_D": 0.65, "highest_filled_level_eV": -5.84, "orbital_gap_eV": 5.58, "zero_point_energy_kJ_per_mol": 676.4, "entropy_at_298_K_J_per_mol_K": 493, "strongest_harmonic_infrared_bands_[cm⁻¹,km/mol]": [[1024, 388], [1248, 169], [1331, 208], [2979, 543], [3016, 316]], "atoms_Å": "Si 0.000 0.000 0.000; H -1.024 0.821 -0.705; C -0.105 -2.627 0.868; N -0.744 -1.541 0.170; C -1.816 -1.969 -0.690; H -0.821 -3.164 1.503; H 0.692 -2.250 1.511; H 0.335 -3.361 0.178; H -1.476 -2.673 -1.464; H -2.604 -2.472 -0.115; H -2.267 -1.111 -1.192; C 1.424 1.523 1.830; N 0.462 0.478 1.583; C -0.320 0.158 2.751; H 0.942 2.440 2.196; H 2.155 1.215 2.589; H 1.965 1.768 0.916; H -1.063 -0.602 2.516; H -0.846 1.041 3.141; H 0.318 -0.223 3.560; C 1.340 0.556 -2.359; N 1.406 0.160 -0.977; C 2.662 -0.445 -0.613; H 2.116 1.296 -2.594; H 1.482 -0.294 -3.043; H 0.372 1.007 -2.580; H 2.868 -1.353 -1.198; H 3.498 0.248 -0.779; H 2.662 -0.717 0.443"}}, {"species": "MeCHO", "name": "acetaldehyde", "formula": "C2H4O", "smiles": "CC=O", "spin": "singlet"}], "run_times": ["search over shapes, conformers and spins, with the learned potential OrbMol-v2, 3 runs (7 to 36 atoms): 18 to 253 s each on 4 vCPUs (AMD EPYC).", "PBE0-D3(BJ) relaxations and vibrations, in the DFT code, 2 runs (29 to 36 atoms): 75 to 259 s each on 16 vCPUs (AMD EPYC).", "single points in four functionals, with PBE0's charges and bond orders, in the DFT code, 3 runs (29 to 36 atoms): 69 to 210 s each on 16 vCPUs (AMD EPYC).", "PBE0-D3(BJ) relaxations and vibrations, in the DFT code (7 atoms): 23 s on 4 vCPUs (AMD EPYC).", "single points in four functionals, with PBE0's charges and bond orders, in the DFT code (7 atoms): 18 s on 4 vCPUs (AMD EPYC).", "CCSD(T) in a triple-zeta basis, and MP2 in a quadruple-zeta one, in the DFT code, 3 runs (29 to 36 atoms): 32 to 70 s each on one H200.", "CCSD(T) in a triple-zeta basis, and MP2 in a quadruple-zeta one, in the DFT code (7 atoms): 10 s on 4 vCPUs (AMD EPYC).", "search for the saddle point, with the learned potential OrbMol-v2 (36 atoms): 1,645 s on 4 vCPUs (AMD EPYC).", "PBE0-D3(BJ) saddle search and vibrations, in the DFT code (36 atoms): 224 s on 16 vCPUs (AMD EPYC)."]}